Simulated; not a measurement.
{"formula": "Cu3B7O13Br", "space_group": "F-43c", "property": "effective masses", "method": {"name": "r²SCAN without spin–orbit coupling or phonons, as the bare bands' conductivity masses, averaged over each edge's carriers at 300 K", "program": "The DFT code and BoltzTraP2 26.3.1"}, "notes": ["The distance to the next band is the least at one k-point, among the states within 0.1 eV of the edge.", "The masses are averaged over magnetic domains.", "The moments are held in their order, which a real crystal may have lost at 300 K. Another order, even of nearly the same energy, can halve or double a heavy mass.", "Values are capped at 50 mₑ. A heavier mass is only rough, and the interpolation's noise can make it far too light.", "The remaining notes are on the crystal's structure and ground state.", "r²SCAN can choose the wrong magnetic order, or give one to a crystal that really has none."], "caution": "Some of these results are doubtful; see the notes after them.", "values": {"electron_mass_mₑ": "over 50", "electron_density_of_states_mass_mₑ": 29, "effective_density_of_conduction_states_at_300_K_per_cm3": 3.8e+21, "conduction_bottom_at": "X", "distance_to_the_next_conduction_band_of_its_spin_eV": 0.0, "hole_mass_mₑ": 1.9, "hole_density_of_states_mass_mₑ": 8.5, "effective_density_of_valence_states_at_300_K_per_cm3": 6.3e+20, "valence_top_at": "Γ", "distance_to_the_next_valence_band_of_its_spin_eV": 0.0}, "structure": {"cell": {"a": 11.952}, "sites": [["Cu", "24c", 0, 0.25, 0.25], ["B", "24d", 0.25, 0, 0], ["B", "32e", 0.081, 0.081, 0.081], ["O", "8a", 0, 0, 0], ["O", "96h", 0.0172, 0.0991, 0.1803], ["Br", "8b", 0.25, 0.25, 0.25]], "relaxed_in": "r²SCAN", "starting_structure": "a measured one from the Crystallography Open Database"}, "ground_state": {"method": "r²SCAN", "program": "dft", "energy_above_hull_meV_per_atom": 0, "magnetic_order": "antiferromagnetic"}, "notes_on_the_results": {"notes": ["Electrons, whose edge lies at X: 66 mₑ in all directions. Their density-of-states mass, with all bands and valleys, is 28.5 mₑ. At the edge's own wavevector, the next band of its spin lies 0.05 eV higher. Among the states within 0.1 eV of the edge, that vertical distance falls to zero.", "Three bands of one spin meet at the valence top, to within 5 meV.", "The gap of these bands, 0.91 eV, is well under HSE06's, 3.13, but HSE06 can overstate the gaps of such compounds, so either may be the nearer.", "The remaining notes are on the crystal's structure and ground state.", "Without a U, the gap in r²SCAN of a compound with moments on an open d shell can be several times too narrow."], "on_the_method": {"known_error": "We have no test on magnets or on bands as narrow as its electrons', whose masses depend strongly on the functional, and whose real carriers often hop as small polarons."}}, "run_times": {"this_property": ["r²SCAN single point with band energies, 6 runs (48 atoms, 5×5×5 k-mesh, spin-polarised): from 53 s (bands at 23 k-points) to 5.5 min (bands at 320 k-points) on 16 vCPUs (AMD EPYC), summing to 23 min.", "BoltzTraP2, band interpolation and Boltzmann transport (48 atoms, 12 bands, 711 irreducible k-points): 18 s on 4 vCPUs (AMD EPYC).", "Together these used 6.1 vCPU-hours."]}}